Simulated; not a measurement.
{"formula": "TlPuSn2I8", "space_group": "P2/m", "property": "relaxed structure and formation energy", "method": {"name": "r²SCAN+U (U = 1 eV on Pu)", "program": "dft", "known_error": "On 18 oxides and halides of Np and Pu in our tests, each left out of the fit of its elements' energies, it missed measured formation enthalpies by 0.04 eV per atom on average, but, partly against estimated enthalpies, it put some halides 0.05 to 0.27 too low."}, "notes": ["A learned potential took the relaxation's first steps, and DFT finished it. No distortion of lower symmetry was looked for, except any that an order of spins or orbitals brings, so the crystal may be unstable against one.", "The values with spin–orbit coupling rest on a further run, with no atom moved and the spins started along c. All the others leave it out.", "The hull is built from a list of measured and predicted phases of these elements, in the same method. Most of those were relaxed by a learned potential and then loosely by DFT, which in a few left the potential's cell as it was.", "The energies of the metals with a U, and of O₂, F₂ and Cl₂, each have a shift that is fitted to measured formation enthalpies.", "The density takes Pu's mass number as 244.", "A label such as I1 counts that element's sites, in the structure's order.", "Our list of phases has no other structure of this formula, so none was compared.", "The moments on plutonium are the spins alone, without the orbital moment, which opposes the spin and is usually as large or larger. The real moments on plutonium, and their order, may be quite different, or they may vanish. With five 5f electrons plutonium's real moment is about 1 μB at most, and with six it is zero, so a larger spin here doesn't mean a larger real moment.", "Plutonium has no stable isotope, so this crystal is radioactive.", "The formation energy isn't corrected for spin–orbit coupling.", "In our tests on NpO₂ and PuO₂, the gap in r²SCAN+U was 0.9 to 1.4 eV too narrow (against the measured gaps in McCleskey et al., J. Appl. Phys. 113, 013515, 2013).", "r²SCAN+U can choose the wrong magnetic order, or give one to a crystal that really has none."], "caution": "Some of these results are doubtful; see the notes after them.", "values": {"formation_energy_eV_per_atom": -0.849, "energy_above_hull_meV_per_atom": 44, "band_gap_eV": 1.08, "gap_is_direct": false, "least_direct_gap_eV": 1.09, "density_g_per_cm3": 5.21, "volume_Å3_per_atom": 45.16, "magnetic_order": "ferromagnetic", "kind_of_order_is_decided_in_this_method": false, "net_moment_μB_per_formula_unit": 5.0, "band_gap_with_spin_orbit_eV": 1.21, "dimensions_of_bonding": 3, "is_polar": false, "nearest_neighbours_Å": {"Sn–I": 3.09, "Pu–I": 3.11, "Tl–I": 3.41}, "neighbours": {"Tl": "6 I (4 at 3.41 and 2 at 3.47 Å) [TlI₆ octahedron, angles 82 to 98°]", "Pu": "6 I (4 at 3.11 and 2 at 3.14 Å) [PuI₆ octahedron]", "Sn": "6 I (2 at 3.09, 2 at 3.20 and 2 at 3.36 Å) [SnI₆ octahedron, angles 82 to 94°]", "I1": "2 Sn at 3.09 Å (98° apart) and 1 Tl at 3.47 Å", "I2": "1 Pu at 3.14 Å and 2 Sn at 3.36 Å", "I3": "1 Pu at 3.11 Å, 1 Sn at 3.20 Å and 1 Tl at 3.41 Å"}, "lowest_mixture_of_other_formulas": [{"formula": "TlSnI3", "space_group": "Cmcm", "share_of_atoms": 0.417, "formation_energy_eV_per_atom": -0.63, "structure_is_from": "the Materials Project"}, {"formula": "PuI3", "space_group": "R-3", "share_of_atoms": 0.333, "formation_energy_eV_per_atom": -1.49, "structure_is_from": "Alexandria"}, {"formula": "SnI2", "space_group": "P6_3mc", "share_of_atoms": 0.25, "formation_energy_eV_per_atom": -0.533, "structure_is_by_analogy": true}], "energy_above_that_mixture_meV_per_atom": 44}, "structure": {"cell": {"a": 7.364, "b": 9.44, "c": 7.797, "beta": 90.69}, "sites": [["Tl", "1a", 0, 0, 0], ["Pu", "1b", 0, 0.5, 0], ["Sn", "2l", 0.5, 0.2464, 0.5], ["I", "2m", 0.2667, 0, 0.6367], ["I", "2n", 0.2373, 0.5, 0.6687], ["I", "4o", 0.2568, 0.2714, 0.1583]], "relaxed_in": "r²SCAN+U (U = 1 eV on Pu)", "before_relaxation": {"source": "a calculated one from the Alexandria database", "space_group": "P2/m", "cell": {"a": 7.411, "b": 9.534, "c": 7.789, "beta": 90.91}, "sites": [["Tl", "1a", 0, 0, 0], ["Pu", "1b", 0, 0.5, 0], ["Sn", "2l", 0.5, 0.248, 0.5], ["I", "2m", 0.2697, 0, 0.6373], ["I", "2n", 0.2423, 0.5, 0.6722], ["I", "4o", 0.2527, 0.2739, 0.1577]]}}, "notes_on_the_results": {"notes": ["Another state ties with parallel spins, which are shown by convention.", "Through its 6 I, Tl shares edges with 2 Pu, and corners with 8 Sn. Through its 6 I, Pu shares edges with 2 Tl, and corners with 8 Sn. Through its 6 I, Sn shares edges with 2 Sn, and corners with 4 Tl and 4 Pu.", "The formation energy is relative to hcp Tl, Pu's fitted energy, grey Sn and solid I₂.", "The magnetic order is undecided, since the lowest states are too close to rank with confidence. The spins lie 7.4 Å or more apart and hardly couple, so they would be paramagnetic at all but the lowest temperatures.", "The gap depends on the order: in r²SCAN+U and on the same k-points, another state, with opposed spins and no net moment, has a gap that is 0.06 eV wider.", "Occupations of the f shells' natural orbitals, out of 1 for each spin, with U = 1 eV on Pu: Pu, majority 1.00 × 3, 0.99 × 2, 0.09 × 2 and minority 0.04 × 2, 0.03, 0.01 × 3, 0.00. These 5f orbitals are found without spin–orbit coupling, which would mix them, so the real states are combinations of them.", "The electrons with a U may settle in several states, and this is the lowest that a search found in this cell.", "The band gap is indirect, from the zone-boundary point k = (0, 0.5, 0) to a point near k = (0.29, 0.5, −0.37). Both edges of the gap belong to the majority spin. The least direct gap within one spin lies at the zone-boundary point k = (0, 0.5, 0). Here k is in the reciprocal axes of the conventional cell."]}, "run_times": {"relaxation_and_ground_state": ["The learned potential PET-OMat, first guess at the structure, which DFT may not use (12 atoms): 12 s on 4 vCPUs (AMD EPYC).", "r²SCAN+U single point, 10 runs (12 atoms, spin-polarised): from 61 s (16 k-points, light settings) to 3.1 min (24 k-points) on 4 vCPUs (Intel Xeon), summing to 15 min.", "r²SCAN+U single point, 8 runs (spin-polarised): from 28 s (24 atoms, 6 k-points, light settings) to 3.1 min (12 atoms, 24 k-points) on 16 vCPUs (Intel Xeon), summing to 8.1 min.", "r²SCAN+U search for the lowest filling of the orbitals, 2 runs (12 atoms, 4 k-points, spin-polarised, light settings): 4.8 to 8.5 min each on 4 vCPUs (Intel Xeon).", "r²SCAN+U relaxation, 2 runs (12 atoms, spin-polarised): 7.1 min (3×3×3 k-mesh, 9 steps) and 13 min (24 k-points, 10 steps) on 16 vCPUs.", "r²SCAN+U relaxation, 3 runs (spin-polarised, 2 steps): from 8.2 min (12 atoms, 72 k-points) to 42 min (24 atoms, 36 k-points) on 32 vCPUs (Intel Xeon), summing to 62 min.", "r²SCAN+U relaxation, with its SCF unconverged, 3 runs (spin-polarised, 1 step): from 9.7 min (12 atoms, 72 k-points) to 15 min (24 atoms, 36 k-points) on 16 vCPUs (Intel Xeon), summing to 37 min.", "r²SCAN+U single point with band energies, 3 runs (12 atoms, spin-polarised): from 53 s (12 k-points, bands at 15 k-points) to 2.5 min (72 k-points, bands at 79 k-points) on 16 vCPUs (Intel Xeon), summing to 5.5 min.", "r²SCAN+U+SOC single point with band energies, 2 runs (12 atoms, 12 k-points): 6.3 min (bands at 15 k-points) and 38 min (with a search for the band edges over many further k-points) on 16 vCPUs (Intel Xeon).", "Together these used 66 vCPU-hours."]}}